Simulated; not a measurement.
{"formula": "Rh3Pt5", "space_group": "P4/mmm", "property": "magnetic ground state among collinear orders", "method": {"name": "r²SCAN", "program": "dft", "known_error": "On metals with no moment on V to Ni or in an f shell in our tests, it told rightly whether a magnet has a net moment or is an antiferromagnet in 4 of 7, gave moments to 7 of 18 that have no magnetic order, and made weak magnets' moments several times too large. Its competing phases and elements may have used any of our builds. Put on one zero, their energies agreed within 0.13 meV per atom in nine of ten, but about one magnetic run in fifty ended in another state."}, "notes": ["The moments are spins alone, and a site's is that within a sphere whose radius is about 0.4 of its atom's shortest bond.", "A label such as Rh1 counts that element's sites, in the structure's order.", "The values with spin–orbit coupling rest on a further run, with no atom moved and the spins started along c. All the others leave it out.", "The polarisation is averaged over about 0.1 eV.", "The magnetic orders were compared without spin–orbit coupling, which is strong on Rh, and can change which is lowest.", "r²SCAN can give a metal moments that are too large, or that the real one lacks, and can choose the wrong order."], "caution": "Some of these results are doubtful; see the notes after them.", "values": {"magnetic_order": "ferrimagnetic", "kind_of_order_is_decided_in_this_method": false, "net_moment_μB_per_formula_unit": 1.93, "magnetisation_T": 0.19, "site_moments_μB": {"Rh1": 1.07, "Rh2": [0.8, -0.73], "Pt2": [0.39, -0.19], "Pt3": [0.42, 0.23]}, "spin_polarisation_at_fermi_level_percent": 8, "with_spin_orbit": {"sizes_of_spin_moments_μB": {"Rh": {"from": 0.63, "to": 0.91}, "Pt": {"from": 0.01, "to": 0.33}}, "net_spin_moment_μB_per_formula_unit": 1.51}, "without_it_on_the_same_k_points": {"sizes_of_spin_moments_μB": {"Rh": {"from": 0.78, "to": 1.0}, "Pt": {"from": 0.02, "to": 0.37}}, "net_spin_moment_μB_per_formula_unit": 1.61}, "list_of_orders": [{"order": "the ground state's order (spins opposed in half of the Pt2–Pt3 pairs at 2.83 Å)", "energy_meV_per_magnetic_atom": -5.1}, {"order": "parallel spins (1.1 μB on Rh and 0.4 μB on Pt)", "energy_meV_per_magnetic_atom": 0}, {"order": "spins opposed in all of the Pt2–Pt3 pairs at 2.83 Å", "energy_meV_per_magnetic_atom": 0.4}, {"order": "no moments", "energy_meV_per_magnetic_atom": 31}]}, "structure": {"cell": {"a": 2.747, "c": 15.691}, "sites": [["Rh", "1a", 0, 0, 0], ["Rh", "2h", 0.5, 0.5, 0.3768], ["Pt", "1b", 0, 0, 0.5], ["Pt", "2g", 0, 0, 0.2541], ["Pt", "2h", 0.5, 0.5, 0.123]], "relaxed_in": "r²SCAN", "starting_structure": "a calculated one from the Alexandria database"}, "ground_state": {"method": "r²SCAN", "program": "dft", "energy_above_hull_meV_per_atom": 4}, "notes_on_the_results": {"notes": ["By their coarse meshes of k-points, the list's energies can be several meV off.", "The magnetic order is undecided, since the lowest states are too close to rank with confidence. One of them has a net moment of 4.9 μB per formula unit, and the values are for another. Spins are parallel out to 2.75 Å, and opposed in all of the Rh2–Rh2 pairs at 3.87 Å and in none of the Rh1–Rh1 pairs at 3.88 Å.", "This is the lowest state found from 77 collinear starts. The list's distances and energies, per Rh, are from rougher runs with fewer k-points, on the structure relaxed from parallel spins. With the two compared states relaxed and with the full k-points, this state lies 2.6 meV per Rh below parallel spins."]}}